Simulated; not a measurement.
{"formula": "RbH2AsO4", "space_group": "Fdd2", "property": "band gap", "method": {"name": "HSE06, without phonons or spin–orbit coupling, but for the values that name the coupling", "program": "dft"}, "values": {"band_gap_eV": 6.05, "gap_type": "direct", "valence_top_at": "Γ", "conduction_bottom_at": "Γ", "least_direct_gap_eV": 6.05, "band_gap_with_spin_orbit_eV": 6.06}, "structure": {"cell": {"a": 11.002, "b": 11.185, "c": 7.453}, "sites": [["Rb", "8a", 0, 0, 0], ["H", "16b", 0.0665, 0.2154, 0.631], ["As", "8a", 0, 0, 0.5191], ["O", "16b", 0.0329, 0.3781, 0.1368], ["O", "16b", 0.1302, 0.2826, 0.6259]], "relaxed_in": "r²SCAN", "starting_structure": "a calculated one from the Open Quantum Materials Database"}, "ground_state": {"method": "r²SCAN", "program": "dft", "energy_above_hull_meV_per_atom": 0, "band_gap_eV": 4.83, "magnetic_order": "none"}, "notes_on_the_results": {"notes": ["The gap with spin–orbit coupling is HSE06's, plus the 0.01 eV that the coupling adds to the gap in r²SCAN on this structure."], "on_the_method": {"known_error": "In our tests on 19 crystals other than halides to which it gave over 6 eV, HSE06 missed the measured gap, mostly an edge of absorption, by 0.65 eV on average, and was usually too narrow."}}, "run_times": {"this_property": ["HSE06 single point with band energies (16 atoms, 3×3×3 k-mesh, bands at 4 k-points): 9 s on 16 vCPUs (AMD EPYC).", "r²SCAN+SOC single point with band energies (16 atoms, 36 k-points, with a search for the band edges over many further k-points): 57 s on 16 vCPUs (Intel Xeon).", "Together these used 18 vCPU-minutes.", "Of these, the runs added for a study of the band edges with spin–orbit coupling (methods run: r²SCAN+SOC) used 15 vCPU-minutes.", "A calculation may also rest on runs that weren't added for it."]}}